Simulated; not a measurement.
{"formula": "La5Ni2In", "space_group": "I4/mcm", "property": "orbital make-up of the electronic states", "method": {"name": "r²SCAN, with Löwdin's projections of the states", "program": "our DFT code", "known_error": "In our tests on 61 crystals, our DFT code and VASP agreed within 0.05 eV on a centre and 1 point on a share nine times in ten, but another choice of orbitals often changes a share by 10 to 60% of itself, and typically moves a centre by 0.1 eV, or by 0.3 for an early metal's d and 0.7 for a metal's p."}, "notes": ["Our DFT code projects the states on free atoms' orbitals, made orthogonal by Löwdin's method, and our own script averages over energy, so counts and shares are approximate.", "A shell's centre is the mean energy of the middle 80% of its filled states, over all its element's atoms, and its marks are the means around their 10% and 90% points. Its count includes its share of the bonds, so a formally empty shell has one too.", "Energies are from the Fermi level, and states are counted down to −12 eV, or −17 for La 5d, In 5s and In 5p. A shell may have gaps between its marks, so its centre is a mean and needn't be a level. Weight in a distant band can pull a mark far out, and the centre too.", "Densities of states are of both spins, and are converged to about 5%, except beside narrow peaks and in dips. Those at the Fermi level are averaged over about 0.1 eV, so beside a steep edge they take in its tail.", "The rest of the states lies in shells that aren't named, such as most elements' outer s, or in no orbital, as between the atoms. Most metals' empty p shells aren't projected on, so their neighbours' counts and shares take in part of that weight.", "The d shell of La is wide enough to take in part of the neighbours' states, so its weight in the filled states and at the Fermi level can be too high.", "The f shell of La is empty in the free atom, so its count is mixed in from other states, and its weight in the filled states and at the Fermi level depends much on the projection.", "These states are calculated without spin–orbit coupling, which would split In 5p."], "caution": "The crystal's structure or ground state is in some doubt; see the notes after the results.", "values": {"filled_shells": {"La 5d": {"electrons_per_atom": 2.3, "centre_eV": -1.49, "lower_mark_eV": -3.6, "upper_mark_eV": -0.2}, "La 4f": {"electrons_per_atom": 0.2, "centre_eV": -1.17, "lower_mark_eV": -2.6, "upper_mark_eV": -0.2}, "Ni 3d": {"electrons_per_atom": 8.8, "centre_eV": -1.91, "lower_mark_eV": -2.4, "upper_mark_eV": -1.3}, "In 5s": {"electrons_per_atom": 1.2, "centre_eV": -5.4, "lower_mark_eV": -5.7, "upper_mark_eV": -4.1}, "In 5p": {"electrons_per_atom": 2.2, "centre_eV": -1.21, "lower_mark_eV": -2.4, "upper_mark_eV": -0.3}}, "states_at_the_fermi_level_per_eV_per_atom": 0.86, "mean_states_per_eV_per_atom_in_ranges_from_the_fermi_level": {"−1.5 to 0 eV": 0.94, "−0.3 to 0 eV": 1.0, "0 to 0.3 eV": 0.95, "0 to 1.5 eV": 1.36}, "shares_at_the_fermi_level_percent": {"La 5d": 63, "In 5p": 9, "Ni 3d": 9, "La 4f": 7, "the rest": 12}, "states_at_the_fermi_level_per_eV_per_atom_of_its_element": {"La 5d": 0.87, "La 4f": 0.092, "Ni 3d": 0.29, "In 5s": 0.03, "In 5p": 0.6}}, "structure": {"cell": {"a": 8.108, "c": 13.856}, "sites": [["La", "4c", 0, 0, 0], ["La", "16l", 0.1567, 0.6567, 0.1354], ["Ni", "8h", 0.3778, 0.8778, 0], ["In", "4a", 0, 0, 0.25]], "relaxed_in": "r²SCAN", "starting_structure": "a calculated one from the Alexandria database"}, "ground_state": {"method": "r²SCAN", "program": "our DFT code", "energy_above_hull_meV_per_atom": 38, "magnetic_order": "ferromagnetic", "kind_of_order_is_decided_in_this_method": false}, "notes_on_the_results": {"notes": ["Within 1.5 eV of the Fermi level the density of states, per eV and atom and averaged over about 0.1 eV, is highest (1.97) at +0.65 eV. Within 1.5 eV of the Fermi level it is lowest (0.64) at −0.75 eV.", "The remaining notes are on the crystal's structure and ground state.", "The magnetic order is undecided, since the lowest states are too close to rank with confidence. DFT often gives a metal weak moments that the real one lacks, so this one's may not be real."]}, "run_times": {"this_property": ["Our DFT code, r²SCAN single point with density of states, 4 runs (16 atoms, 10×10×10 k-mesh for the density of states, spin-polarised): from 2.7 min (5×5×5 k-mesh) to 3.9 min (8×8×8 k-mesh) on 16 vCPUs (AMD EPYC), summing to 12 min."]}}